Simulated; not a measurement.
{"formula": "Ca2Au5Ge3", "space_group": "Ibam", "property": "relaxed structure and formation energy", "method": {"name": "r²SCAN", "program": "our DFT code", "known_error": "On alloys and other crystals with few anions or none in our tests, it missed measured formation enthalpies by 0.05 eV per atom and volumes by 1.5% on average. Its competing phases and elements may have used any of our builds. Put on one zero, their energies agreed within 0.13 meV per atom in nine of ten, but about one magnetic run in fifty ended in another state."}, "notes": ["A learned potential took the relaxation's first steps, and DFT finished it. No distortion of lower symmetry was looked for, except any that an order of spins or orbitals brings, so the crystal may be unstable against one.", "The values with spin–orbit coupling rest on a further run, with no atom moved. All the others leave it out. In our tests on six compounds, our DFT code and VASP differed by 0.01 eV per atom on average in the coupling's effect on the formation energy.", "The hull is built from a list of measured and predicted phases of these elements, in the same method. Most of those were relaxed by a learned potential and then loosely by DFT, which in a few left the potential's cell as it was.", "In our tests the cohesive energies of 22 transition metals missed by 0.4 eV per atom on average, and a compound carries its elements' errors in proportion.", "The states at the Fermi level are averaged over about 0.1 eV.", "A label such as Au1 counts that element's sites, in the structure's order.", "The formation energy is relative to fcc Ca, fcc Au and diamond Ge.", "Our list of phases has no other structure of this formula, so none was compared."], "structure": {"cell": {"a": 11.018, "b": 12.196, "c": 6.146}, "sites": [["Ca", "8j", 0.2366, 0.1316, 0], ["Au", "4a", 0, 0, 0.25], ["Au", "8g", 0, 0.2556, 0.25], ["Au", "8j", 0.1519, 0.3945, 0], ["Ge", "4b", 0.5, 0, 0.25], ["Ge", "8j", 0.1266, 0.8696, 0]], "relaxed_in": "r²SCAN", "before_relaxation": {"source": "a calculated one from the Alexandria database", "space_group": "Ibam", "cell": {"a": 11.229, "b": 12.259, "c": 6.191}, "sites": [["Ca", "8j", 0.2337, 0.1321, 0], ["Au", "4a", 0, 0, 0.25], ["Au", "8g", 0, 0.2598, 0.25], ["Au", "8j", 0.1558, 0.3966, 0], ["Ge", "4b", 0.5, 0, 0.25], ["Ge", "8j", 0.1246, 0.8681, 0]]}}, "values": {"formation_energy_eV_per_atom": -0.467, "energy_above_hull_meV_per_atom": 42, "cohesive_energy_eV_per_atom": 3.76, "band_gap_eV": 0.0, "states_at_fermi_level_per_eV_per_atom": 0.34, "unenhanced_sommerfeld_coefficient_mJ_per_K2_per_mol_of_atoms": 0.81, "density_g_per_cm3": 10.32, "volume_Å3_per_atom": 20.64, "magnetic_order": "none", "formation_energy_with_spin_orbit_eV_per_atom": -0.481, "band_gap_with_spin_orbit_eV": 0.0, "states_at_fermi_level_with_spin_orbit_per_eV_per_atom": 0.35, "dimensions_of_bonding": 3, "is_polar": false, "nearest_neighbours_Å": {"Au–Ge": 2.46, "Ca–Au": 3.14}, "neighbours": {"Ca": "10 Au at 3.14 to 3.56 Å and 6 Ge at 3.27 to 3.65 Å [1 more Ge at 4.00 Å]", "Au1": "4 Ge at 2.61 Å, 4 Au (2 at 3.07 and 2 at 3.12 Å) and 4 Ca at 3.43 Å", "Au2": "3 Ge (2 at 2.58 and 1 at 2.98 Å), 5 Au (2 at 2.83, 2 at 3.07 and 1 at 3.12 Å) and 4 Ca (2 at 3.38 and 2 at 3.56 Å)", "Au3": "3 Ge (1 at 2.46 and 2 at 2.61 Å), 2 Au at 2.83 Å and 4 Ca (1 at 3.14, 2 at 3.32 and 1 at 3.34 Å)", "Ge1": "6 Au (4 at 2.61 and 2 at 2.98 Å), 2 Ge at 3.07 Å and 4 Ca at 3.65 Å [distorted cuboctahedron]", "Ge2": "5 Au (1 at 2.46, 2 at 2.58 and 2 at 2.61 Å) and 4 Ca (1 at 3.27, 2 at 3.30 and 1 at 3.42 Å) [1 more Ca at 4.00 Å]"}, "lowest_mixture_of_other_formulas": [{"formula": "Ca3Au9Ge2", "space_group": "Pnnm", "share_of_atoms": 0.7, "formation_energy_eV_per_atom": -0.557, "structure_is_from": "the Materials Project"}, {"formula": "CaAuGe", "space_group": "Pnma", "share_of_atoms": 0.15, "formation_energy_eV_per_atom": -0.788, "structure_is_from": "the Materials Project"}, {"formula": "Ge", "share_of_atoms": 0.15}], "energy_above_that_mixture_meV_per_atom": 42}, "notes_on_the_results": {"notes": ["The relaxed crystal is itself among the listed phases, one from Alexandria.", "No lower state came from starting with parallel spins."]}, "run_times": {"relaxation_and_ground_state": ["The learned potential PET-MAD, first guess at the structure, which DFT may not use (20 atoms): 19 s on 4 vCPUs (AMD EPYC).", "Our DFT code, r²SCAN single point, 2 runs (20 atoms): 29 s (24 k-points, spin-polarised) and 48 s (96 k-points, light settings) on 4 vCPUs (Intel Xeon).", "Our DFT code, r²SCAN single point, 3 runs (20 atoms): from 22 s to 27 s (both of those: 96 k-points, spin-polarised, light settings) on 16 vCPUs (Intel Xeon), summing to 76 s.", "Our DFT code, r²SCAN relaxation, 2 runs (20 atoms): 28 s (96 k-points, 5 steps) and 60 s (256 k-points, 4 steps) on 16 vCPUs (Intel Xeon).", "Our DFT code, r²SCAN single point with band energies (20 atoms, 144 k-points, bands at 117 k-points): 50 s on 16 vCPUs (Intel Xeon).", "Our DFT code, r²SCAN single point with density of states (20 atoms, 45 k-points, 360-point k-mesh for the density of states): 28 s on 16 vCPUs (Intel Xeon).", "Our DFT code, r²SCAN+SOC single point with density of states (20 atoms, 45 k-points, 360-point k-mesh for the density of states): 86 s on 16 vCPUs (Intel Xeon).", "Together these used 94 vCPU-minutes."]}}